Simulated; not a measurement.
{"material": "amorphous SiO₂/largely crystalline HfO₂ with an oxide layer of 50% Ba and 50% V", "family": "dipole layers between amorphous silica and largely crystalline hafnia", "design": {"dopant": "Ba", "codopant": "V", "share": 50}, "added_cations_1e14_per_cm2": {"Ba": 3.63, "V": 3.63}, "method": "Learned potentials made this structure. NEP89 quenched the two films, and PET-MAD relaxed them, and then, with every mass set to 25 u, melted the middle of the stack at 5000 K, held it at 3200 K for 4.5 ps, cooled it to 1400 K in 9 ps and then to 100 K, and relaxed it. r²SCAN at 500 eV (PAW, Γ point, dipole correction) then relaxed it for up to 12 steps, towards 0.12 eV/Å. Atoms tagged 0 stayed where the potentials put them, and those tagged 2 moved as one body. The undoped stacks' and crystalline oxides' values were calculated beforehand in the DFT code, with the same PAW files. A threshold shift is the vacuum step of a blank, which is the same stack with a layer of HfO₂, less this stack's.", "check_against_measurements": "This method missed its check: for six elements, differences between mean shifts were 0.32 V off, where 0.25 was allowed and predicting no change gives 0.44. That supports a large change's direction, and not its size. The other quantities are unchecked. No measured shift was compared for Ba. No measured shift was compared for V.", "limits": "There is no silicon channel, gate metal or fixed charge, and the layer was put at the interface by hand. The potentials have no explicit long-range electrostatics. PET-MAD's energies favour large dipoles more than r²SCAN's do, so it probably exaggerates differences between layers. The slab's free faces can set its gap. The melt's height is fixed by an assumed volume for each oxide, which the added thickness mostly repeats.", "note": "This is one small glass. Its step scatters from glass to glass by 0.6 to 1.2 V, depending on the layer, so only the mean of many is a prediction. A state's shares are as the DFT code divides it among the atoms, and another division would give other shares.", "zero_of_the_shifts": "The blank only adds HfO₂ to HfO₂, which should shift nothing, yet its vacuum step lies 0.26 ± 0.05 V from that of the stack with no layer, for an unknown cause. So the zero of these shifts is unsure by about that much, and those from the blank were mostly more negative than the measured ones.", "threshold_shift_of_all_cells_V": {"mean": -0.621, "standard_error": 0.083, "cells": 127, "mean_from_the_stack_with_no_layer": -0.362}, "r2SCAN": {"vacuum_step_hafnia_less_silica_eV": 0.282, "slab_gap_eV": 1.982, "highest_filled_state_shares": {"Si": 0.0, "O": 0.95, "Hf": 0.03, "Ba": 0.01, "V": 0.01}, "lowest_empty_state_shares": {"Si": 0.01, "O": 0.26, "Hf": 0.01, "Ba": 0.0, "V": 0.71}, "threshold_shift_V": -1.655, "largest_force_left_eV_per_angstrom": 0.646, "dopants": {"Ba": {"effective_coordination_number": 4.83, "oxygen_bond_angstrom": 2.616, "share_of_its_oxygens_on_Si": 0.47, "share_of_its_oxygens_on_Hf": 0.37}, "V": {"effective_coordination_number": 3.59, "oxygen_bond_angstrom": 1.704, "share_of_its_oxygens_on_Si": 0.31, "share_of_its_oxygens_on_Hf": 0.5}}, "Si_O_Si_bridges": 44, "oxygens_on_one_Si": 8, "O_O_bonds": 0}, "structure_from_the_learned_potentials": {"cell_angstrom": [10.5, 10.5, 30.0], "elements": "Si Si Si O Si O Si O O O O Si Si Si Si O O Si O Si Si O O Si O Si O O Si O O Si O Si O Si Si O Si Si Si O O O O O O O O Si O O O O Si O O O O O O O O O O O O O O O O O O Hf Hf O O O O O O O O O Hf O O O O O O O O Hf O O O Hf O Hf O O Hf O Hf Hf Hf O O O Hf O O Hf Hf O O Hf O O Hf Hf O O O Hf Hf O O Hf Hf O Hf O O O O Hf Hf O O Hf O O O O O Ba O O O O V O O Ba O V Ba O O V O O V Ba", "tags": "1011110001110111010111011010011010000100011100000101010010010000010101112111121121112221222121112212112211222222221122221121211112112121121212211111111111111111111111", "positions_angstrom": [[4.254, 8.065, 12.904], [4.583, 10.281, 6.275], [4.504, 6.411, 10.509], [1.529, 9.966, 12.018], [7.485, 1.723, 13.83], [0.67, 5.031, 11.629], [7.96, 3.932, 8.661], [3.571, 0.845, 5.517], [2.392, 4.998, 7.779], [1.881, 3.189, 13.083], [5.78, 7.095, 9.747], [10.063, 6.128, 12.037], [2.43, 1.911, 6.034], [5.091, 1.516, 12.33], [4.128, 3.418, 10.297], [5.864, 0.597, 11.33], [4.439, 0.126, 7.878], [0.198, 9.009, 11.836], [9.932, 1.533, 7.533], [1.3, 3.521, 11.65], [8.985, 2.308, 11.005], [3.054, 7.519, 13.802], [4.771, 2.489, 9.056], [3.013, 10.36, 11.49], [4.757, 4.877, 10.129], [3.667, 1.329, 8.68], [3.052, 6.723, 9.908], [2.744, 3.464, 5.606], [8.448, 7.494, 6.832], [9.849, 1.314, 16.086], [3.615, 0.829, 12.67], [3.612, 7.319, 6.562], [7.546, 0.208, 14.441], [7.721, 10.218, 6.093], [0.664, 5.128, 5.913], [2.115, 6.365, 8.611], [6.062, 6.389, 8.301], [0.07, 2.526, 11.219], [2.249, 4.91, 6.154], [8.604, 1.15, 8.387], [9.87, 1.815, 5.93], [3.056, 0.61, 10.04], [0.1, 8.746, 10.189], [9.158, 6.64, 10.702], [9.361, 3.34, 5.592], [0.924, 1.578, 5.465], [7.606, 2.42, 8.202], [9.434, 7.773, 8.11], [8.337, 8.736, 5.791], [10.061, 7.376, 9.528], [4.711, 6.505, 7.44], [2.498, 3.48, 10.464], [7.852, 10.403, 7.706], [8.225, 1.908, 12.367], [9.651, 4.77, 6.336], [9.295, 4.494, 7.908], [0.646, 6.266, 9.173], [6.132, 10.405, 5.748], [3.072, 6.178, 5.506], [9.424, 9.696, 12.415], [4.128, 8.732, 5.976], [7.008, 7.414, 7.526], [8.808, 6.131, 6.001], [6.715, 4.896, 8.29], [2.352, 7.602, 7.572], [7.785, 7.813, 14.977], [8.712, 0.802, 5.35], [3.877, 8.979, 11.595], [2.51, 1.845, 7.661], [8.844, 1.001, 9.978], [8.343, 3.644, 10.254], [0.377, 7.476, 12.46], [8.673, 1.677, 24.577], [3.703, 6.875, 20.436], [8.671, 0.011, 20.466], [4.746, 10.23, 18.999], [4.711, 2.986, 11.731], [8.643, 3.428, 22.622], [2.3, 1.947, 20.517], [3.984, 4.204, 16.154], [0.988, 8.663, 24.65], [9.511, 8.703, 20.816], [7.663, 5.034, 19.87], [4.722, 7.03, 18.743], [4.797, 5.165, 23.106], [8.676, 8.67, 24.586], [8.64, 10.416, 22.63], [4.243, 8.705, 21.022], [5.917, 3.419, 22.81], [3.427, 1.67, 24.588], [8.646, 6.927, 22.621], [4.757, 1.509, 17.048], [0.673, 6.922, 22.821], [3.754, 3.349, 20.528], [4.998, 3.187, 18.922], [2.367, 9.427, 15.703], [3.429, 8.66, 24.577], [7.387, 6.918, 24.203], [4.747, 1.594, 20.986], [10.053, 5.174, 23.108], [2.518, 4.152, 19.049], [7.461, 1.517, 17.201], [7.382, 3.423, 24.203], [3.394, 6.899, 22.628], [8.482, 6.916, 20.164], [3.385, 0.016, 20.488], [10.053, 8.668, 23.119], [3.388, 10.422, 22.632], [3.388, 3.41, 22.623], [3.427, 5.156, 24.583], [10.054, 1.671, 23.115], [0.986, 1.671, 24.645], [0.984, 5.171, 24.64], [7.384, 10.42, 24.211], [6.032, 8.544, 18.815], [7.618, 7.358, 18.131], [0.665, 3.421, 22.824], [2.138, 10.417, 24.22], [6.238, 8.666, 24.634], [0.666, 10.418, 22.837], [8.701, 3.444, 20.458], [3.5, 2.918, 17.441], [6.232, 5.17, 24.632], [6.54, 5.142, 14.363], [8.674, 5.178, 24.573], [0.734, 5.248, 19.329], [5.996, 1.314, 18.63], [9.703, 0.481, 18.691], [7.462, 1.958, 20.08], [2.136, 6.913, 24.213], [9.194, 7.358, 16.697], [1.746, 10.24, 19.505], [4.796, 1.67, 23.112], [10.014, 5.27, 20.954], [6.234, 1.676, 24.636], [9.93, 1.581, 21.003], [6.847, 7.934, 20.505], [4.805, 8.664, 23.11], [0.904, 1.542, 19.127], [5.912, 10.42, 22.826], [3.009, 6.939, 16.47], [2.137, 3.417, 24.211], [5.919, 6.915, 22.812], [4.549, 5.156, 21.022], [7.293, 10.153, 19.051], [0.419, 7.396, 15.706], [8.883, 9.362, 16.662], [7.343, 9.232, 11.151], [9.06, 5.479, 13.139], [4.739, 6.696, 12.083], [6.033, 9.097, 16.461], [5.876, 1.978, 13.679], [8.111, 4.776, 14.501], [8.14, 2.999, 14.632], [1.759, 1.941, 17.37], [6.129, 5.191, 17.524], [10.239, 3.396, 19.11], [6.766, 9.119, 14.998], [3.833, 4.74, 13.863], [9.989, 6.532, 18.433], [5.539, 8.718, 13.663], [8.869, 0.531, 17.113], [1.849, 6.661, 20.085], [8.604, 5.43, 15.995], [2.141, 7.817, 15.446], [1.457, 1.06, 14.702]]}, "structure_after_r2SCAN": {"cell_angstrom": [10.5, 10.5, 30.0], "elements": "Si Si Si O Si O Si O O O O Si Si Si Si O O Si O Si Si O O Si O Si O O Si O O Si O Si O Si Si O Si Si Si O O O O O O O O Si O O O O Si O O O O O O O O O O O O O O O O O O Hf Hf O O O O O O O O O Hf O O O O O O O O Hf O O O Hf O Hf O O Hf O Hf Hf Hf O O O Hf O O Hf Hf O O Hf O O Hf Hf O O O Hf Hf O O Hf Hf O Hf O O O O Hf Hf O O Hf O O O O O Ba O O O O V O O Ba O V Ba O O V O O V Ba", "tags": "1011110001110111010111011010011010000100011100000101010010010000010101112111121121112221222121112212112211222222221122221121211112112121121212211111111111111111111111", "positions_angstrom": [[4.31, 8.132, 13.04], [4.583, 10.281, 6.275], [4.496, 6.469, 10.532], [1.527, 10.123, 12.022], [7.566, 1.922, 13.746], [0.75, 5.073, 11.629], [7.96, 3.932, 8.661], [3.571, 0.845, 5.517], [2.392, 4.998, 7.779], [1.991, 3.201, 13.048], [5.774, 7.122, 9.74], [10.211, 6.238, 12.008], [2.43, 1.911, 6.034], [5.181, 1.566, 12.294], [4.138, 3.455, 10.252], [5.938, 0.632, 11.304], [4.439, 0.126, 7.878], [0.276, 9.08, 11.78], [9.932, 1.533, 7.533], [1.357, 3.553, 11.644], [9.061, 2.356, 10.949], [3.244, 7.563, 14.105], [4.771, 2.489, 9.056], [3.04, 10.422, 11.533], [4.757, 4.929, 10.145], [3.667, 1.329, 8.68], [3.046, 6.748, 9.906], [2.744, 3.464, 5.606], [8.448, 7.494, 6.832], [10.138, 1.367, 15.693], [3.716, 0.883, 12.681], [3.612, 7.319, 6.562], [7.584, 0.383, 14.248], [7.721, 10.218, 6.093], [0.664, 5.128, 5.913], [2.115, 6.365, 8.611], [6.062, 6.389, 8.301], [0.135, 2.585, 11.165], [2.249, 4.91, 6.154], [8.604, 1.15, 8.387], [9.87, 1.815, 5.93], [3.099, 0.618, 10.054], [0.215, 8.823, 10.12], [9.246, 6.745, 10.714], [9.361, 3.34, 5.592], [0.924, 1.578, 5.465], [7.606, 2.42, 8.202], [9.434, 7.773, 8.11], [8.337, 8.736, 5.791], [10.124, 7.451, 9.516], [4.711, 6.505, 7.44], [2.522, 3.518, 10.424], [7.852, 10.403, 7.706], [8.278, 1.998, 12.284], [9.651, 4.77, 6.336], [9.295, 4.494, 7.908], [0.644, 6.277, 9.15], [6.132, 10.405, 5.748], [3.072, 6.178, 5.506], [9.434, 9.622, 12.347], [4.128, 8.732, 5.976], [7.008, 7.414, 7.526], [8.808, 6.131, 6.001], [6.715, 4.896, 8.29], [2.352, 7.602, 7.572], [7.674, 7.844, 15.022], [8.712, 0.802, 5.35], [3.812, 9.002, 11.73], [2.51, 1.845, 7.661], [8.913, 1.028, 9.958], [8.377, 3.683, 10.229], [0.598, 7.555, 12.35], [9.142, 2.208, 24.218], [4.005, 7.39, 20.135], [8.996, 0.294, 20.124], [5.114, 10.874, 18.668], [4.763, 2.994, 11.645], [9.111, 3.959, 22.263], [2.733, 2.476, 20.1], [4.146, 4.901, 16.006], [1.457, 9.194, 24.291], [10.14, 9.235, 20.513], [8.02, 5.627, 19.734], [5.048, 7.654, 18.477], [5.266, 5.696, 22.748], [9.145, 9.201, 24.227], [9.109, 10.948, 22.271], [4.812, 9.223, 20.604], [6.386, 3.95, 22.451], [3.896, 2.201, 24.23], [9.114, 7.458, 22.262], [5.052, 2.141, 16.614], [1.141, 7.453, 22.462], [4.198, 3.885, 20.216], [5.374, 3.7, 18.571], [2.43, 9.293, 16.123], [3.897, 9.192, 24.218], [7.855, 7.45, 23.844], [5.172, 2.14, 20.669], [10.522, 5.705, 22.749], [2.977, 4.749, 18.812], [7.834, 1.984, 16.715], [7.85, 3.954, 23.844], [3.862, 7.43, 22.27], [8.972, 7.428, 19.969], [3.774, 0.591, 20.162], [10.522, 9.2, 22.761], [3.856, 10.953, 22.273], [3.857, 3.941, 22.264], [3.895, 5.688, 24.224], [10.522, 2.202, 22.756], [1.455, 2.202, 24.286], [1.452, 5.702, 24.282], [7.853, 10.952, 23.852], [6.329, 9.181, 18.845], [7.832, 7.874, 18.094], [1.134, 3.952, 22.465], [2.606, 10.948, 23.861], [6.706, 9.198, 24.275], [1.135, 10.949, 22.478], [9.132, 4.0, 20.098], [3.772, 3.493, 17.204], [6.701, 5.701, 24.273], [6.706, 5.35, 14.33], [9.142, 5.709, 24.214], [1.203, 5.863, 18.796], [6.399, 1.897, 18.166], [10.075, 0.778, 18.318], [7.861, 2.593, 19.536], [2.605, 7.444, 23.854], [9.202, 7.716, 16.533], [2.15, 10.737, 19.192], [5.265, 2.202, 22.754], [10.452, 5.832, 20.577], [6.703, 2.207, 24.277], [10.292, 2.04, 20.615], [7.608, 9.025, 20.391], [5.273, 9.196, 22.751], [1.182, 1.984, 18.886], [6.381, 10.951, 22.467], [2.179, 6.732, 16.945], [2.606, 3.948, 23.852], [6.387, 7.446, 22.453], [4.971, 5.715, 20.654], [7.655, 10.718, 18.515], [0.381, 7.82, 15.37], [8.705, 9.683, 16.232], [7.322, 9.182, 11.261], [9.206, 5.705, 13.153], [4.722, 6.78, 12.107], [6.072, 9.468, 16.388], [5.951, 2.188, 13.6], [8.27, 4.979, 14.488], [8.292, 3.211, 14.465], [2.056, 2.458, 17.115], [6.324, 5.816, 17.335], [10.684, 3.965, 18.767], [6.914, 9.347, 15.022], [4.103, 4.686, 13.664], [10.203, 7.146, 18.217], [5.618, 8.857, 13.664], [9.089, 0.83, 16.82], [2.154, 7.228, 19.804], [8.786, 5.656, 15.979], [2.069, 7.788, 15.652], [1.993, 1.131, 14.892]]}, "run_times": ["melt and quench of 2 cells with the learned potential PET-MAD, 64 runs (166 atoms): 2,913 to 5,235 s each on 4 vCPUs (AMD EPYC, Intel Xeon).", "r²SCAN relaxation, 128 runs (166 atoms): 122 to 1,188 s each on 16 vCPUs (AMD EPYC, Intel Xeon).", "HSE06 single point, 4 runs (166 atoms): 581 to 1,053 s each on 16 vCPUs (AMD EPYC)."]}